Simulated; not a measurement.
{"formula": "TiSi2O6", "space_group": "C2/c", "property": "point defect", "of": {"defect": "Cl on O's site", "site": ["O", "8f", 0.1397, 0.2422, 0.2226]}, "method": {"name": "r²SCAN supercell at one k-point, searched from several starting structures in PBEsol, corrected for its size, and set against HSE06's band edges", "program": "VASP 6.6.1, with our DFT code for the band edges and the permittivity, and pydefect 0.10.1 for the correction"}, "notes": ["Only the nearest neighbours are listed, so longer bonds may be left out. In such a compound of Ti, HSE06's gap may be too wide as well as too narrow, and the levels' depths err with it. The edges' error also passes into the formation energies of charged states, and of those with a shallow or localised carrier.", "The remaining notes are on the crystal's structure and ground state.", "In a wide-gap oxide of Ti, V, Nb, Ta, Mo or W, the gap in r²SCAN is typically 0 to 15% below the measured edge of absorption, by our tests."], "caution": "Some of these results are doubtful; see the notes after them.", "values": {"host_band_gap_eV": 5.21, "stable_charges": [1, 0], "further_charges_may_be_stable": true, "transition_levels": [{"charges": "+1/0", "above_valence_band_eV": 3.52, "below_conduction_band_eV": 1.7, "kind": "electron localised at the defect"}], "formation_energy_with_fermi_level_at_valence_band_top_eV": {"+1": -2.35, "0": 1.17}, "formation_energy_with_fermi_level_in_mid_gap_eV": 0.26, "growth_for_these_energies": {"favours_the_defect": "most", "chemical_potentials_from_elements_at_0_K_eV": {"Cl": -1.9, "O": -4.0}, "in_equilibrium_with": ["the phases into which the crystal would decompose, in its place", "solid TiO₂ from the Materials Project", "solid TiOCl from our own calculations"]}, "unpaired_electrons": {"+1": 0, "0": 1}, "capture_of_a_carrier": {"charge_before": 0, "captures": "hole", "zero_phonon_line_eV": 3.52, "relaxation_energy_eV": 0.91, "mean_phonon_energy_meV": 89, "huang_rhys_factor": 10.3, "classical_barrier_to_nonradiative_capture_eV": 1.86, "emission_peak_if_radiative_eV": 2.6, "emission_width_at_300_K_eV": 0.69}}, "structure": {"cell": {"a": 9.615, "b": 8.729, "c": 5.312, "beta": 109.93}, "sites": [["Ti", "4e", 0, 0.1083, 0.25], ["Si", "8f", 0.2017, 0.4164, 0.2499], ["O", "8f", 0.1166, 0.0697, 0.6332], ["O", "8f", 0.1397, 0.2422, 0.2226], ["O", "8f", 0.1419, 0.4931, 0.9574]], "relaxed_in": "r²SCAN", "starting_structure": "a calculated one from the Materials Project"}, "ground_state": {"method": "r²SCAN", "program": "our DFT code", "energy_above_hull_meV_per_atom": 24, "magnetic_order": "none"}, "notes_on_the_results": {"notes": ["Charges from +1 to −1 were calculated, in a supercell of 72 atoms whose images lie 9.6 Å apart. There, at one mean-value k-point, away from Γ, VASP relaxed 13 defect structures with PBEsol, and then, with r²SCAN, the best at each charge that the defect held. A relaxation stops, often at its first step in the second functional, once it is predicted to gain under 4 meV more in the first or 8 meV in the second, and that gain is counted. One that runs out of steps may have up to 50 meV left. The size correction (after Kumagai and Oba) uses a static permittivity of 7.9 to 10.0 by axis. Of three sites it is on the one that is lowest at a charge of +1, by 0.16 and 0.79 eV in PBEsol. Its other charges were started only there, and on another site its levels may differ.", "Aligned by the mean electrostatic potential, HSE06's valence-band top lies 0.80 eV below r²SCAN's, and its conduction-band bottom 0.57 eV above r²SCAN's, whose gap is 3.85 eV with the supercell's settings. Unless it is said below, a deep level stays put while those edges move, so its depth changes by that edge's shift.", "At the level (+1/0) the electron is localised on a single Ti (one with 1 Cl and 5 O neighbours). Its energy is taken from the orbital that it fills, in the distorted cell with that orbital empty, since r²SCAN would spread it out, and moves with the conduction-band bottom from r²SCAN to HSE06. It isn't known whether the defect can turn negative, since no starting structure put a second electron into the first one's distortion.", "At a charge of +1, it has 1 Si at 2.04 Å and 1 Ti at 2.46 Å, where O had 1 Si at 1.62 Å and 1 Ti at 1.82 Å, and lies 0.6 Å off the site. At a charge of 0 the defect has the localised electron. 88% of its orbital is on one Ti. The Ti's 5 bonds to O, of 1.81 to 2.10 Å, lengthen by between 0.03 and 0.11 Å, and its bond to Cl, of 2.46 Å, shortens by 0.01 Å.", "These energies put the crystal 24 meV per atom above its competing phases of other formulas, which is within the functional's error, so it is taken as level with them, which narrows the chemical potentials' range or fixes them.", "At a charge of 0 the defect can capture a hole from the valence-band top, which frees 3.52 eV. The atoms then move, by 1.6 amu^½ Å in mass-weighted distance, and give 0.91 eV to phonons, so the emission peaks at 2.60 eV. Of that relaxation, 0.38 eV is the correction for the cell's size, mostly for the ions' polarisation beyond it. The motion and its forces are only those within the cell. By the forces that set off that motion, the phonons' mean energy is 89 meV, and so the Huang–Rhys factor is 10. That makes the band 0.67 eV wide at half its height in the cold, and 0.69 eV at 300 K. The two states' parabolas cross 1.9 eV up, which is the classical barrier to capture without light. Any error in HSE06's gap passes into these energies. Stiff modes rule the phonons' mean energy, so the Huang–Rhys factor is a lower bound. The hole is taken from its band's edge, though by this method it first traps itself in this crystal, by 0.72 eV, which would lower the zero-phonon line by as much. In our tests in GaN, this method's emission peaks were 0.15 to 0.9 eV too low.", "At a charge of −1 the extra electrons spread widely from each of the search's usual starting structures that settled in PBEsol, whose conduction band lies too low. A DX centre isn't ruled out.", "By this method an electron also traps itself in the perfect crystal, by 0.75 eV, so no more than the rest of its depth binds it to the defect.", "Cl₂ and O₂ are taken as no richer than at 1000 K and 1 bar, and all else is at 0 K. With the Fermi level less than 2.35 eV above the valence-band top its energy is below zero, so it would form until it had pushed the Fermi level back. The supercell's shape and volume were held, and the strain around this Cl reaches its images, so the formation energies may be too high or too low."], "on_the_method": {"known_error": "Twenty donors' levels were 0.15 eV from measured ones on average, but the seven deeper than 0.1 eV were 0.4 off and the worst 1.4; formation energies were 0.5 eV off for Schottky and Frenkel pairs, nearly all in halides, and a like calculation of neutral oxygen vacancies was 0.8 eV off."}}, "run_times": {"this_property": ["Our DFT code, r²SCAN single point (18 atoms, 48 k-points): 3 s on 16 vCPUs (AMD EPYC).", "Our DFT code, HSE06 single point with band energies (18 atoms, 30 k-points, bands at 3 k-points): 72 s on 16 vCPUs (Intel Xeon).", "Our DFT code, r²SCAN single point with band energies (18 atoms, 96 k-points, bands at 4 k-points): 2 s on one H100 GPU.", "Our DFT code, r²SCAN DFPT Γ-point phonons, permittivity and Born charges with their ground state (18 atoms, 48 k-points, further k-points of its own for the field's response): 4 s on one H100 GPU.", "pydefect, finite-size charge corrections, 16 runs: 2 to 5 s each on 4 vCPUs (AMD EPYC), summing to 49 s.", "Its runs, timed or not, include those on the perfect crystal, and any on an element, but not those behind its hull of competing phases."]}}